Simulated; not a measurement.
{"title": "HBr breaking the Ge–Ge chain bond of (*Ge)(*GeH)₂GeH, on Ge(110), with one H on each top Ge atom", "sort": "cleavage of a chain bond", "process": "chemical etching, by neutral molecules or atoms in a vacuum, with no ions, light or solvent", "equation": "(*Ge)(*GeH)₂GeH + HBr(g) → (*Ge)(*GeH)GeHBr + *GeH₂", "notation": "A star marks an atom that is bound to the rest of the solid, a dot a dangling bond, and (g) one molecule or atom in the gas.", "surface": "Ge(110), with one H on each top Ge atom.", "molecules": ["HBr, hydrogen bromide"], "series": [{"series": "A molecule breaks one of a surface atom's bonds (the proton's relay: none; the surface: Ge(110), with one H on each top Ge atom; the site: 1; the bond: to *GeH (a chain bond); the atom's end groups: H; the atom's bonds to the solid: 3)", "what_changes": "the etchant", "here": "HBr"}, {"series": "A molecule breaks one of a surface atom's bonds (the etchant: HBr; the proton's relay: none; the surface: Ge(110), with one H on each top Ge atom; the site: 1; the atom's end groups: H; the atom's bonds to the solid: 3; the kind of bond: one to the solid)", "what_changes": "the bond", "here": "to *GeH (a chain bond)"}, {"series": "A molecule breaks one of a surface atom's bonds (the etchant: HBr; the proton's relay: none; the surface: Ge(110), with one H on each top Ge atom; the site: 1; the bond: to *GeH (a chain bond); the atom's bonds to the solid: 3)", "what_changes": "the atom's end groups", "here": "H"}, {"series": "A molecule breaks one of a surface atom's bonds (the etchant: HBr; the proton's relay: none; the atom's end groups: H; the atom's bonds to the solid: 3; the kind of bond: one to the solid)", "what_changes": "the surface and its site, and where an atom has unlike bonds the one that breaks", "here": "Ge(110), with one H on each top Ge atom; site 1; (*Ge)(*GeH)₂GeH; bond to *GeH (a chain bond)"}], "method": {"slab": "The slab was cut from the bulk crystal, with 5 atomic layers and an H-capped back. The lowest layer and its H are held. For this record DFT relaxed all but the 24 held atoms of the slab's 84 (Ge₆₀H₂₄), in a periodic cell of 12.00 by 11.31 Å at 90° (1.36 nm²) that is 27.5 Å high. The cell's sides and the held atoms' places were set beforehand, with our DFT code, another plane-wave PAW code.", "dft": "Plane-wave PAW DFT in VASP 6.6.1, with a cutoff of 500 eV, a 2×2 mesh of k-points shifted from Γ by 0.5 and 0.5 of a step, Gaussian smearing of 0.01 eV and a dipole correction. Each gas is one molecule in a box, at the same cutoff. The PAW datasets are VASP's Br_GW, Ge_GW, Ge_d and H_GW, whose projectors are applied in real space on slabs. Of an element's two, the one with the d shell as valence is for its atoms in the bonds that the search named, those that leave, those bound to N, O or F before the step, and a gas's. Structures were converged on r²SCAN+rVV10's own forces, to 0.03 eV/Å unless a doubt says otherwise, by our optimiser, in which a learned potential only chooses the next point. Each energy is then a single point from a fresh start, with its total moment held at a whole number. Where a closed shell on a slab had orbitals that polarise easily, or a narrow gap, a start with opposed moments was tried too, and a triplet if that won, if the gap was narrow or, in r²SCAN+rVV10, if one atom had filled and empty levels close together. A molecule with a small gap was tried at other total moments. Other methods began from r²SCAN+rVV10's moments, and on a slab kept an open shell's total. The lowest state is given, and that search can miss a lower one. The values in HSE06-D3(BJ), rev-vdW-DF2 and RPBE are such single points on r²SCAN+rVV10's structures, and not those methods' own minima or saddles. RPBE has no dispersion term, so can put a state that dispersion binds, as it does a large adsorbed molecule, far too high. The values on a finer k-mesh are single points on the same structures. Short launches in RPBE start each run, seed its spins, and print the charges of r²SCAN+rVV10's orbitals, which they then hold still. Their energies and forces, of which VASP can warn, aren't used. HSE06's exact exchange is on VASP's coarser grid (PRECFOCK = Fast), which by an estimate puts about 1% of such cases off by 0.02 to 0.05 eV, or over 10% of a small value.", "search": "Paths were searched with the potential PET-MAD (PET-MAD-S 1.6, learned from r²SCAN without spin), with D3(BJ) added. From 2 choices of reacting atoms it relaxed 100 poses with the bonds half made, tried to climb from 6 of them to saddles, and drove the bonds from 10 other starts, and found 6 paths, repeats included. 2 of the lowest paths were then tried in DFT. The record gives one that runs downhill from the gas if there is one, and otherwise the lowest, preferring those without side reactions. Each saddle has a negative curvature in DFT, and was followed down on both sides. A lower path, or another reaction altogether, may exist. Any barrier between the gas and the path's start wasn't searched for in DFT. Beside those counts, a second search from 26 new starts, with another learned potential, offered DFT one further path. The lowest product was also sought by a second search, from new starts.", "clusters": "A value “on a cluster” is the slab's in HSE06-D3(BJ), plus the named method's less HSE06-D3(BJ)'s on H15BrGe6, which is cut from each structure around the reacting atoms, with H on its 10 cut bonds. A gas is its own cluster. Those runs are PySCF's, all-electron and scalar-relativistic (X2C), with density fitting and no counterpoise correction. The functionals are in x2c-TZVPPall with added diffuse functions, and the VV10 and rVV10 terms are evaluated on densities that were converged without them. Whatever the cluster leaves out, such as most of a molecule's binding by dispersion, stays the hybrid's. As a test of the cut, the change from r²SCAN+rVV10 to HSE06-D3(BJ) in the barrier differs by 0.02 eV between cluster and slab, or 1% of that value. In six steps of deposition, ωB97M-V's values on a cluster lay a mean 0.07 eV (6%) from its values on the whole slab in our DFT code, mostly binding more, and 0.19 eV (25%) for one adsorption.", "zero_point_terms": "They are harmonic, from the vibrations of 12 atoms at and around the reacting bonds, with all the others held. DFT's are from central differences of 0.03 Å, which soften the turning of an X–H, so that a free H₂'s or HF's reads up to about 200i cm⁻¹. "}, "known_errors": ["Where 17 saddles from the same search were set against experiments, mostly for small molecules on silicon and metals, r²SCAN+rVV10's energy from the gas was off by 0.38 eV on average (70% of their mean size), and too low in 16. Against seven measured activation energies of eliminations from silanes, halodisilanes and germanes in the gas, r²SCAN+rVV10 with zero-point terms was off by 0.18 eV on average (8%), and missed our mark on the changes between like reactions (0.28 eV off, or about 100% of their mean size). On those molecules ωB97M-V (7%) and CCSD(T) (5%) met our marks. The highest step of one atom's removal didn't predict the measured activation energies of eight whole etches of Si and SiO₂, and missed our mark. Three of those, all by halogens or their atoms, had a stage for which no path to a stable product was found, and the other five were off by 0.8 eV on average (about 80%). These checks, and any counts of repeated searches, are from calculations in our DFT code, another code. The quickest 26 of 28 steps that were searched afresh in both codes had the same sort of outcome, though in one a search found only a part of the path. Their r²SCAN+rVV10 barriers and other energies differed by a mean 0.018 eV (under 2%), and by at most 0.05 eV but for two reaction energies (0.13 and 0.28 eV), whose searches probably found different products. The other 2 weren't compared.", "In a random 44 steps with a whole barrier, a harder search from another seed moved that by a mean 0.04 eV (3%), and lowered no highest saddle by over 0.05 eV, but in two it found only a barrier 0.3 or 0.5 eV (5 or 48%) higher. Of eight with a partial or stray path, it lowered one by 1.05 eV (75% of those barriers' mean). Of 11 with no barrier, it gave a saddle in one. ", "Energies are electronic ones, extrapolated to no smearing, with no zero-point, thermal or entropy terms and no spin–orbit coupling. They hold for this slab and coverage, and the slab's size wasn't varied for this case."], "reacting_bonds": {"mechanism_searched": "The reacting Ge atom gains Br, and the Ge atom from which it parts gains H.", "site_and_mechanism": "directly", "bonds_to_form": ["Ge49–Br85", "Ge57–H86"], "bonds_to_break": ["Br85–H86", "Ge49–Ge57"]}, "outcome": "One saddle was found on the path.", "values": [{"quantity": "barrier", "definition": "The energy of the saddle less that of the path's start.", "eV": {"r²SCAN+rVV10": 1.68, "HSE06-D3(BJ)": 1.79, "rev-vdW-DF2": 1.56, "RPBE": 1.72, "ωB97M-V on a cluster": 1.91, "r²SCAN+rVV10 on a finer k-mesh": 1.68}, "agreement": "The slab's 3 methods with dispersion span 0.23 eV, or 14% of r²SCAN+rVV10's value.", "zero_point_term_to_add_eV": {"r²SCAN+rVV10": -0.04}}, {"quantity": "saddle's energy from the gas", "definition": "The energy of the saddle less that of the reactants apart. It's negative where the saddle lies below the gas's level.", "eV": {"r²SCAN+rVV10": 1.52, "HSE06-D3(BJ)": 1.57, "rev-vdW-DF2": 1.39, "RPBE": 1.76, "ωB97M-V on a cluster": 1.76, "r²SCAN+rVV10 on a finer k-mesh": 1.51}, "agreement": "The slab's 3 methods with dispersion agree on the sign, and span 0.18 eV, or 12% of r²SCAN+rVV10's value. RPBE, without dispersion, has the same sign as r²SCAN+rVV10.", "zero_point_term_to_add_eV": {"r²SCAN+rVV10": -0.02}}, {"quantity": "reverse barrier", "definition": "The energy of the saddle less that of the path's end.", "eV": {"r²SCAN+rVV10": 1.27, "HSE06-D3(BJ)": 1.38, "rev-vdW-DF2": 1.12, "RPBE": 0.91, "ωB97M-V on a cluster": 1.58, "r²SCAN+rVV10 on a finer k-mesh": 1.28}, "agreement": "The slab's 3 methods with dispersion span 0.26 eV, or 20% of r²SCAN+rVV10's value.", "zero_point_term_to_add_eV": {"r²SCAN+rVV10": -0.09}}, {"quantity": "largest rise", "definition": "Each method's own largest rise from one state to a later one, between the reactants and the products, among the states that it calculated. In r²SCAN+rVV10 it's from the path's start to the saddle.", "eV": {"r²SCAN+rVV10": 1.68, "HSE06-D3(BJ)": 1.79, "rev-vdW-DF2": 1.56, "RPBE": 1.76, "ωB97M-V on a cluster": 1.91, "r²SCAN+rVV10 on a finer k-mesh": 1.68}, "agreement": "The slab's 3 methods with dispersion span 0.23 eV, or 14% of r²SCAN+rVV10's value.", "zero_point_term_to_add_eV": {"r²SCAN+rVV10": -0.04}}, {"quantity": "adsorption energy", "definition": "The energy of the path's start less that of the reactants apart. It's negative where the gas binds, before it reacts. Only places near the reacting sites were searched.", "eV": {"r²SCAN+rVV10": -0.16, "HSE06-D3(BJ)": -0.21, "rev-vdW-DF2": -0.17, "RPBE": 0.04, "ωB97M-V on a cluster": -0.16, "r²SCAN+rVV10 on a finer k-mesh": -0.16}, "agreement": "The slab's 3 methods with dispersion agree on the sign, and span 0.05 eV, or 31% of r²SCAN+rVV10's value. RPBE, without dispersion, has the opposite sign to r²SCAN+rVV10.", "zero_point_term_to_add_eV": {"r²SCAN+rVV10": 0.02}}, {"quantity": "reaction energy", "definition": "The energy of the path's end less that of the reactants apart. It's negative where the step releases energy. The product is the minimum in which this path ends, and may not be the lowest.", "eV": {"r²SCAN+rVV10": 0.26, "HSE06-D3(BJ)": 0.19, "rev-vdW-DF2": 0.26, "RPBE": 0.85, "ωB97M-V on a cluster": 0.18, "r²SCAN+rVV10 on a finer k-mesh": 0.24}, "agreement": "The slab's 3 methods with dispersion agree on the sign, and span 0.07 eV, or 27% of r²SCAN+rVV10's value. RPBE, without dispersion, has the same sign as r²SCAN+rVV10.", "zero_point_term_to_add_eV": {"r²SCAN+rVV10": 0.07}}], "rate_constants": {"about": "log₁₀ of rates in s⁻¹ over one saddle at one site, by harmonic transition-state theory. Each takes its method's energies, and r²SCAN+rVV10's quantum vibrations of the atoms that the zero-point terms cover, with those under 50 cm⁻¹ raised to that. The spread is that of the methods with dispersion. It isn't the whole error, since tunnelling, other paths, anharmonic motion and the other atoms' entropy are left out. None is given where a barrier is too low for the theory, or from a molecule that the method binds by under 3kT. They haven't been checked against measurements, and aren't rates of growth or etching.", "tables": [{"of": "From the gas over the saddle. It's for a free site and an ideal gas at 1 Torr, and holds while adsorbed molecules mostly desorb again. None is given where they would mostly fill the site.", "rates": [{"celsius": 25, "log10_per_second": {"r²SCAN+rVV10": -22.5, "HSE06-D3(BJ)": -23.3, "rev-vdW-DF2": -20.2, "RPBE": -26.5, "ωB97M-V on a cluster": -26.4}, "spread_in_decades": 6.2}, {"celsius": 250, "log10_per_second": {"r²SCAN+rVV10": -11.4, "HSE06-D3(BJ)": -11.9, "rev-vdW-DF2": -10.1, "RPBE": -13.7, "ωB97M-V on a cluster": -13.6}, "spread_in_decades": 3.5}, {"celsius": 600, "log10_per_second": {"r²SCAN+rVV10": -5.4, "HSE06-D3(BJ)": -5.7, "rev-vdW-DF2": -4.6, "RPBE": -6.8, "ωB97M-V on a cluster": -6.7}, "spread_in_decades": 2.1}]}, {"of": "From the path's start over the saddle. The molecule can desorb instead, so this doesn't rank gases by how readily they react.", "rates": [{"celsius": 25, "log10_per_second": {"r²SCAN+rVV10": -15.5, "HSE06-D3(BJ)": -17.2, "rev-vdW-DF2": -13.4, "RPBE": null, "ωB97M-V on a cluster": -19.4}, "spread_in_decades": 6.0}, {"celsius": 250, "log10_per_second": {"r²SCAN+rVV10": -3.6, "HSE06-D3(BJ)": -4.5, "rev-vdW-DF2": -2.3, "RPBE": null, "ωB97M-V on a cluster": -5.7}, "spread_in_decades": 3.4}]}, {"of": "Backwards from the path's end over the saddle.", "rates": [{"celsius": 25, "log10_per_second": {"r²SCAN+rVV10": -7.1, "HSE06-D3(BJ)": -9.1, "rev-vdW-DF2": -4.7, "RPBE": -1.2, "ωB97M-V on a cluster": -12.4}, "spread_in_decades": 7.7}, {"celsius": 250, "log10_per_second": {"r²SCAN+rVV10": 1.6, "HSE06-D3(BJ)": 0.5, "rev-vdW-DF2": 3.0, "RPBE": 5.0, "ωB97M-V on a cluster": -1.4}, "spread_in_decades": 4.4}, {"celsius": 600, "log10_per_second": {"r²SCAN+rVV10": 6.3, "HSE06-D3(BJ)": 5.6, "rev-vdW-DF2": 7.2, "RPBE": 8.4, "ωB97M-V on a cluster": 4.5}, "spread_in_decades": 2.7}]}]}, "notes": ["A separate search over sites and conformers found no product of this equation alone that lies more than 0.05 eV below this path's."], "states": {"about": "All of these are r²SCAN+rVV10's, unless a key names another method. An atom's number is its place in the cell, and a bonded neighbour is any atom within about 1.3 times the sum of the covalent radii, which at a saddle can be a mere contact. Energies count from the surface before the step, with any arriving gas far away. An imaginary wavenumber is from DFT's curvature along a direction that the optimiser's model gave, so its size is roughly a lower limit. Stiff vibrations are the harmonic ones above 1300 cm⁻¹, of the atoms around the reacting bonds alone. A slab's gap and edges are those of the whole thin slab at its k-points, surface states and underside included, so they aren't the material's own. Those points omit Γ, so they can overstate even the slab's gap, and serve only to compare states. Where a molecule has no bound empty level, its LUMO is a state of its box. The dipole is the whole cell's, and is positive where its positive end is on top. Bader's charges are left out where their basins were doubtful, and on a slab with covalent bonds between like atoms, where their signs can mislead. Hirshfeld's are on another scale, and are usually several times smaller. ", "in_order": [{"state": "the surface before the step", "is": "a minimum", "lengths_Å": {"Ge49–Ge57": 2.43}, "stiff_vibrations_per_cm": [2039, 2040, 2044, 2064], "bonded_neighbours_Å": {"Ge49": "H73 1.54, Ge55 2.43, Ge57 2.43, Ge45 2.44", "Ge57": "H81 1.54, Ge49 2.43, Ge51 2.43, Ge40 2.44"}, "hirshfeld_charges_e": {"Ge49": 0.06, "Ge57": 0.06}, "gap_eV": {"r²SCAN+rVV10": 2.13, "HSE06-D3(BJ)": 2.47}, "band_edges_from_the_vacuum_eV": {"r²SCAN+rVV10": {"highest_filled": -4.97, "lowest_empty": -2.84}, "HSE06-D3(BJ)": {"highest_filled": -5.14, "lowest_empty": -2.67}}, "dipole_e_Å": -0.01}, {"state": "the arriving gas", "is": "a molecule of HBr", "lengths_Å": {"Br85–H86": 1.42}, "stiff_vibrations_per_cm": [2650], "bonded_neighbours_Å": {"Br85": "H86 1.42", "H86": "Br85 1.42"}, "hirshfeld_charges_e": {"Br85": -0.09, "H86": 0.09}, "homo_lumo_gap_eV": {"r²SCAN+rVV10": 6.77, "HSE06-D3(BJ)": 7.31}}, {"state": "the path's start", "is": "a minimum", "energy_eV": -0.16, "lengths_Å": {"Ge49–Br85": 4.19, "Ge57–H86": 2.95, "Br85–H86": 1.43, "Ge49–Ge57": 2.43}, "stiff_vibrations_per_cm": [1958, 2051, 2060, 2067, 2468], "bonded_neighbours_Å": {"Ge49": "H73 1.54, Ge55 2.43, Ge57 2.43, Ge45 2.44", "Ge57": "H81 1.55, Ge51 2.43, Ge49 2.43, Ge40 2.44", "Br85": "H86 1.43", "H86": "Br85 1.43"}, "hirshfeld_charges_e": {"Ge49": 0.05, "Ge57": 0.06, "Br85": -0.07, "H86": 0.06}, "gap_eV": {"r²SCAN+rVV10": 2.13, "HSE06-D3(BJ)": 2.47}, "dipole_e_Å": -0.18}, {"state": "the saddle", "is": "a saddle", "energy_eV": 1.52, "lengths_Å": {"Ge49–Br85": 2.95, "Ge57–H86": 1.72, "Br85–H86": 2.2, "Ge49–Ge57": 3.02}, "angles_deg": {"H86–Br85–Ge49": 35, "Ge57–Ge49–Br85": 76, "Br85–H86–Ge57": 138, "Ge49–Ge57–H86": 28}, "imaginary_wavenumber_per_cm": 367, "stiff_vibrations_per_cm": [1504, 2068, 2088, 2094, 2110], "bonded_neighbours_Å": {"Ge49": "H73 1.53, H86 1.72, Ge55 2.41, Ge45 2.51, Ge57 3.02, Br85 2.95", "Ge57": "H81 1.54, H86 1.72, Ge51 2.41, Ge40 2.44, Ge49 3.02", "Br85": "Ge49 2.95", "H86": "Ge57 1.72, Ge49 1.72"}, "hirshfeld_charges_e": {"Ge49": 0.17, "Ge57": 0.13, "Br85": -0.34, "H86": -0.05}, "gap_eV": {"r²SCAN+rVV10": 1.63, "HSE06-D3(BJ)": 2.03}, "dipole_e_Å": -0.78}, {"state": "the path's end", "is": "a minimum", "energy_eV": 0.26, "lengths_Å": {"Ge49–Br85": 2.35, "Ge57–H86": 1.52, "Br85–H86": 2.82, "Ge49–Ge57": 3.73}, "stiff_vibrations_per_cm": [2064, 2073, 2081, 2091, 2131], "bonded_neighbours_Å": {"Ge49": "H73 1.54, Br85 2.35, Ge55 2.43, Ge45 2.47", "Ge57": "H86 1.52, H81 1.54, Ge40 2.41, Ge51 2.42", "Br85": "Ge49 2.35", "H86": "Ge57 1.52"}, "hirshfeld_charges_e": {"Ge49": 0.13, "Ge57": 0.1, "Br85": -0.1, "H86": -0.08}, "gap_eV": {"r²SCAN+rVV10": 2.0, "HSE06-D3(BJ)": 2.37}, "dipole_e_Å": -0.21}]}, "structures": {"about": "Positions in Å of the reacting groups and the atoms that hold them, with the vacuum along +z. The minima and saddles are r²SCAN+rVV10's. The slab is periodic in its plane, so two bonded atoms may be printed a cell apart.", "the path's start": "Ge40 8.00 4.24 13.21; Ge45 6.00 0.00 13.24; Ge49 6.00 1.42 15.22; Ge51 10.01 1.42 15.21; Ge55 4.00 2.81 15.21; Ge57 8.01 2.80 15.17; H73 6.02 0.52 16.47; H81 8.03 3.73 16.42; Br85 6.13 3.24 18.99; H86 6.95 3.49 17.84", "the saddle": "Ge40 7.96 4.24 13.19; Ge45 6.04 0.09 13.29; Ge49 5.70 1.32 15.46; Ge51 10.05 1.36 15.20; Ge55 3.88 2.89 15.26; Ge57 8.24 2.94 15.24; H73 5.60 0.12 16.40; H81 8.43 3.94 16.39; Br85 6.05 2.48 18.15; H86 6.96 2.25 16.16", "the path's end": "Ge40 8.05 4.31 13.16; Ge45 6.00 -0.07 13.27; Ge49 5.31 0.85 15.45; Ge51 9.91 1.45 15.21; Ge55 3.92 2.84 15.27; Ge57 8.22 3.18 15.28; H73 4.23 -0.17 15.84; H81 8.74 4.21 16.30; Br85 6.66 0.55 17.35; H86 6.79 2.85 15.71"}, "run_times": ["search for the step's paths with the learned potential PET-MAD and D3(BJ) (86 atoms): 1,232 s on 16 vCPUs (AMD EPYC).", "starts for a second search with the learned potential PET-MAD and D3(BJ) (86 atoms): 232 s on 8 vCPUs (AMD EPYC).", "searches for saddles and their ends with a learned potential, and not DFT (86 atoms): 79 s on one shared H100.", "single points on a second search's paths with the learned potential PET-MAD and D3(BJ) (86 atoms): 24 s on 4 vCPUs (AMD EPYC).", "search for the lowest product with the learned potential PET-MAD and D3(BJ) (86 atoms): 132 s on 16 vCPUs (AMD EPYC).", "first guesses at the step's saddles with the learned potential PET-MAD and D3(BJ) (86 atoms): 323 s on 16 vCPUs (AMD EPYC).", "relaxations with a learned potential, and not DFT (86 atoms): 51 s on one shared H100.", "checks of the proposed structures with the learned potential PET-MAD and D3(BJ) (86 atoms): 18 s on 8 vCPUs (AMD EPYC).", "single points of a molecule or a capped cluster in HSE06-D3(BJ), ωB97M-V, r²SCAN+rVV10, in a triple-zeta basis, in PySCF, 4 runs (20 to 22 atoms): 169 to 226 s each on 16 vCPUs (AMD EPYC).", "single points of a molecule or a capped cluster in HSE06-D3(BJ), ωB97M-V, r²SCAN+rVV10, in a triple-zeta basis, in PySCF (2 atoms): 10 s on 8 vCPUs (AMD EPYC)."]}